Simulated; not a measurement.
{"defect": "N in place of C", "passivant": "H", "place": "6.4 Å into the 4H-SiC from interface 1, the Si face, (0001), of 4H-SiC under nitrided SiO₂", "stack": "nitrided SiO₂ on the polar faces of 4H-SiC", "series": ["H beside N on the C site of 4H-SiC in a stack of nitrided SiO₂ on the polar faces of 4H-SiC, by its depth at interface 1, the Si face, (0001), of 4H-SiC under nitrided SiO₂"], "model": "The clean cell has 283 atoms and is 11.1 × 11.1 Å in the plane. It repeats 15 Å of 4H-SiC and 12 Å of amorphous SiO₂, with no vacuum. In the plane the 4H-SiC has r²SCAN's lattice constant (a = 3.078 Å). The film is one small, fully bonded network of about 2.3 g/cm³, which stands in for the glass. It has five N atoms near interface 1, but its band edges and permittivity are taken as the pure oxide's. Interface 1 has six Si–O and five Si–N bonds to the film, with one C adatom on three Si. Interface 2 has three C–Si and three C–O bonds to the film, with eight threefold N atoms in place of C. The cell is one of 48 networks that were annealed by switching bonds under a model of springs, with three H atoms on chosen sorts of site. The learned potential PET-MAD relaxed the lowest, and r²SCAN chose among eight for a low energy, a clean gap, a small field in the channel and a usual density. The cell was aged until 47 anneals and pushes with PET-MAD proposed nothing that r²SCAN put 0.01 eV lower. r²SCAN then relaxed its atoms and its period. A real interface has many local structures, and this is only one.", "method": "Plane-wave PAW DFT in our DFT code, with waves that fade out about a cutoff of 510 eV and end at 561, the one k-point (¼, ¼, ¼) and 0.01 eV of Gaussian smearing. The meta-GGA r²SCAN and the screened hybrid HSE06 each relaxed all the atoms, at a fixed lattice. The learned potential PET-MAD, which knows no charge, relaxed 50 starts of the bare defect and 72 with the passivant, and proposed their forms. Rough neutral single points, and then the relaxed states' orbitals, suggested which charges could be stable with the Fermi level between about -0.2 and 3.4 eV on HSE06's scale below. No charge past ±4 was tried, nor past ±2 in a cell that differs from the clean one only by an O atom or an added H. r²SCAN relaxed the likeliest forms, and any that were built by rule, with the charge +1, 0 or −1 when bare and +2, +1 or 0 with the passivant. In each charge that the bare defect or the passivated one held, it also relaxed any new form among the lowest two that another learned potential found from those forms and 32 or more distortions. For the bare and the passivated defect that search had two rounds, whose starts and forms are counted together, repeats included. The second had more and other distortions, and handed up to twice as many forms to r²SCAN. HSE06 relaxed the lowest of them, and further starts. Each charge's lowest state was then solved again with a free spin and a search for lower electronic states. A charge counts only if it stays at the defect, and its periodic images are removed by this study's own solution of Komsa and Pasquarello's model for layered dielectrics. The single points are only of the charges that HSE06 holds. So small a cell can't show a shallow level. A layer's band edges are calculated apart, in the same functional on a k-mesh, and lined up by the potential at its inner atoms. They are the bulk material's, and lack a thin layer's confinement, though a monolayer's are those of the lone sheet. A crystal's have r²SCAN's shift from spin–orbit coupling, which nothing else has, and a glass's lie in the tails of its bands. No energy has vibrations or temperature.", "known_errors": "Against 10 measured activation energies of H₂'s reaction with dangling bonds and of the H's loss, with zero-point terms, HSE06 was 0.35 eV off on average (16% of their size). That missed our marks, but beat predicting no change between like cases. The others' mean misses were: HISS 0.36 eV (17%), r²SCAN 0.39 eV (18%). At the Si and Ge of a channel, its barriers counted from H₂ in the gas were on average 0.33 eV too low (21%), and its energies to free an H atom 0.48 eV too high (18%). Some of the measured barriers count from H₂ dissolved in the oxide, which could move that first error by 0.1 eV (6%) either way. Those are all in Si, SiGe, SiC or SiO₂, and no other material's, passivant's or step's energy was checked. r²SCAN's anharmonic X–H stretches were on average 2.6% from 12 measured ones, some of them on free surfaces. That failed our check, as it did no better between like cases than predicting no change. Against 10 measured levels of dangling bonds at Si and SiC under SiO₂, HSE06 was 0.58 eV off on average (28% of the gap). That failed our check, as it did no better between like cases than predicting no change. On Si its +1/0 levels were on average 0.31 eV too low (28%), and its 0/−1 levels 0.13 eV too high (12%). On SiC those of a C adatom over a second-layer C, which may not be the measured centre, were 2.01 eV too high (62%). On the hollow site, which was tried afterwards, its +1/0 level was 0.43 eV too low (13%), and its 0/−1 level 0.92 eV too high (28%). Against 46 measured levels of main-group defects in bulk crystals, placed in the middle of such stacks' channels, HSE06 gave a value for 43, and was 0.13 eV off on average (7% of the gap). That missed our marks, but beat predicting no change between like cases. Against 24 measured levels of transition metals placed likewise, HSE06 was 0.18 eV off on average (13% of the gap). That passed our check. Against 9 measured levels in insulators, which are less surely assigned, HSE06 gave a value for 7, and was 0.54 eV off on average (8% of the insulator's calculated gap), mostly too low. That missed our marks, but beat predicting no change between like cases. Against 36 measured valence offsets at insulators, HSE06 was 0.73 eV off on average (36% of their size), mostly too low. That missed our marks, but beat predicting no change between like cases. HSE06's isotropic hyperfine couplings were a median of 22% from 9 measured ones. That missed our marks, but beat predicting no change between like cases. A 4×4 k-mesh moved r²SCAN's formation energies of seven defects by up to 0.03 eV (about 1%) in a stack on Si that is 12 Å wide, and a Si vacancy's by 0.18 eV (about 5%) in one of 11 Å. The search for forms had one round unless the method says two, and it can miss a lower one, above all in a glass. After one round, a harder search put some charge over 0.1 eV lower in r²SCAN in 18 of 70 random defects, by 0.55 eV on average (19% of those formation energies) and up to 1.3. After two, a third round did so in 8 of 50 others, by 0.47 eV on average (23% of those formation energies) and up to 1.0. A state with fewer than two unpaired electrons had our DFT code's light search for lower electronic states, and its standard one lowered none of 180 such states. In 139 defects, VASP's r²SCAN levels on the same structures differed by 0.02 eV on average (0.8% of the first layer's HSE06 gap). In 73 cases drawn at random, a wider search from another seed found a passivated form over 0.1 eV lower in r²SCAN for 21, by up to 3.44 eV (74% of its binding energy). In 69 cases, VASP's r²SCAN binding energy on the same structures differed by 0.03 eV on average (0.5%).", "notes": ["In HSE06's charge +1 the passivant is beyond a covalent bond's length from every atom of the stack.", "The lone interstitial: In HSE06's charge +1 it brings the new bonds Si106–H284 and C121–H284. In HSE06's charge −1 it brings the new bonds Si76–H284, Si81–H284, Si87–H284 and Si116–H284.", "Bare: None of the other charges that were tried gave HSE06 a deep level in that range. This cell can't show a shallow level.", "With the passivant: In charge +2 the atoms ended in different forms in HSE06 and r²SCAN, so part of their difference is one of structure.", "With the passivant: In charge +2 it lies 5.2 Å into the 4H-SiC from interface 1, the Si face, (0001), of 4H-SiC under nitrided SiO₂.", "The interstitial H that some binding energies count from isn't at the named place in every charge. In HSE06 its charge −1 lies 7.1 Å into the 4H-SiC."], "conventions": "Edges, levels and orbitals count from each functional's own valence edge of 4H-SiC, where that layer comes nearest to the bare defect, though a lone interstitial inside that layer counts from the edge at its own place. A built-in field makes that edge vary with depth, which moves any energy that changes the charge. A binding energy is what it takes to remove the passivant, and a reaction energy is negative where passivation gives energy off. An energy at an edge or at mid-gap has the Fermi level there in 4H-SiC, and each defect in its lowest held charge. Atoms keep their numbers in the clean stack, added ones follow those, and z runs across the layers. Each near atom is at its periodic image nearest the defect, so a bond may cross the cell's edge. An IAO charge is an atom's charge in our DFT code's intrinsic atomic orbitals.", "band_edges_eV": {"HSE06": {"4H-SiC": {"valence": 0.0, "conduction": 3.13}, "amorphous SiO₂": {"valence": -2.48, "conduction": 4.99}}, "HISS": {"4H-SiC": {"valence": 0.0, "conduction": 3.67}, "amorphous SiO₂": {"valence": -2.87, "conduction": 5.68}}, "TASK": {"4H-SiC": {"valence": 0.0, "conduction": 2.96}, "amorphous SiO₂": {"valence": -2.3, "conduction": 6.2}}, "r²SCAN": {"4H-SiC": {"valence": 0.0, "conduction": 2.6}, "amorphous SiO₂": {"valence": -2.05, "conduction": 4.31}}, "G₀W₀ from HSE06, in the bulk crystal, on HSE06's scale, with no like correction to the defect's levels": {"known_error": "G₀W₀'s edges aren't shown to be better than the hybrids'. It has no vertex terms or vibrations, its gap of Si is 1.41 eV, or 26% over the 1.12 measured at room temperature, and a start from r²SCAN made seven crystals' gaps 6 to 15% narrower.", "4H-SiC": {"valence": -0.68, "conduction": 3.01}}}, "binding_energy_eV": {"against a free H atom": {"with both in charge +1": {"HSE06": -0.63, "HISS": -0.81, "r²SCAN": -0.52}, "at the valence edge": {"HSE06": 1.23, "HISS": 1.43, "r²SCAN": 0.92}, "at mid-gap": {"HSE06": 0.48, "HISS": 0.33, "r²SCAN": 0.68}, "at the conduction edge": {"HSE06": 2.05, "HISS": 2.17, "r²SCAN": 1.99}}, "against interstitial H, as found at one place 4.9 Å into the 4H-SiC": {"at the valence edge, where HSE06 gives that the charge +1": {"HSE06": -0.42, "r²SCAN": -0.4}, "at mid-gap, where HSE06 gives that the charge +1": {"HSE06": 0.39, "r²SCAN": 0.66}, "at the conduction edge, where HSE06 gives that the charge −1": {"HSE06": 0.82, "r²SCAN": 0.83}}}, "reaction_energy_at_mid-gap_eV": {"exchanging atoms with H₂ molecules": {"HSE06": 1.78, "HISS": 1.93, "r²SCAN": 1.65}}, "effect on the gap of 4H-SiC": {"bare, it has the charge +1 across the gap, as a fixed charge or an ionised donor; with the passivant, it has a deep level in the gap": ["HSE06", "HISS", "TASK", "r²SCAN"]}, "lowest_held_charges_as_the_Fermi_level_rises_through_that_gap": {"bare": {"HSE06": ["+1"], "HISS": ["+1"], "TASK": ["+1"], "r²SCAN": ["+1"]}, "passivated": {"HSE06": ["+2", "0"], "HISS": ["+2", "0"], "TASK": ["+2", "0"], "r²SCAN": ["+2", "0"]}}, "charge_transition_levels_eV": {"bare": "No deep level was found.", "passivated": {"+2/+1, which are never the lowest together in HSE06": {"HSE06": 1.86, "HISS": 2.24, "TASK": 1.66, "r²SCAN": 1.44}, "+2/0": {"HSE06": 1.16, "HISS": 1.47, "TASK": 0.82, "r²SCAN": 0.77}, "+1/0, which are never the lowest together in HSE06": {"HSE06": 0.46, "HISS": 0.7, "TASK": -0.03, "r²SCAN": 0.09}}}, "agreement_of_the_functionals": {"spread_of_the_binding_energy_at_mid-gap": "0.35 eV, or 73% of HSE06's binding energy", "all_give_the_reaction_with_the_elements_one_sign": true}, "bare_at_mid-gap_in_HSE06": [{"charge": "+1", "net_spin_moment_mu_B": 0, "atoms": [{"atom": "N284", "bonds_angstrom": {"Si107": 1.889, "Si76": 1.902, "Si106": 1.903, "Si116": 1.908}, "bond_angles_degrees": [108.2, 108.7, 108.8, 109.6, 110.3, 111.2], "iao_charge": -0.92}], "new_bonds_angstrom": {"Si76–N284": 1.9, "Si106–N284": 1.9, "Si107–N284": 1.89, "Si116–N284": 1.91}, "largest_move_of_a_host_atom_angstrom": {"within 5 Å": 0.03, "beyond": 0.03}, "included_correction_for_periodic_images_eV": 0.08}], "passivated_in_HSE06": [{"charge": "+2", "net_spin_moment_mu_B": 0, "atoms": [{"atom": "N284", "bonds_angstrom": {"Si106": 1.874, "Si107": 1.891, "Si116": 1.914, "Si76": 1.92}, "bond_angles_degrees": [108.1, 108.2, 108.8, 110.4, 110.4, 111.0], "iao_charge": -0.92}, {"atom": "H285", "bonds_angstrom": {"C121": 1.113, "Si150": 1.783}, "bond_angles_degrees": [89.2], "iao_charge": 0.25}], "new_bonds_angstrom": {"Si76–N284": 1.92, "Si106–N284": 1.87, "Si107–N284": 1.89, "Si116–N284": 1.91, "C121–H285": 1.11, "Si150–H285": 1.78}, "largest_move_of_a_host_atom_angstrom": {"within 5 Å": 0.18, "beyond": 0.04}, "included_correction_for_periodic_images_eV": 0.28}, {"charge": "+1", "net_spin_moment_mu_B": 1, "atoms": [{"atom": "N284", "bonds_angstrom": {"Si107": 1.873, "Si76": 1.885, "Si106": 1.911, "Si116": 1.917}, "bond_angles_degrees": [105.6, 108.6, 110.0, 110.3, 110.7, 111.5], "iao_charge": -0.92}, {"atom": "H285", "bonds_angstrom": {}, "iao_charge": 0.01}], "new_bonds_angstrom": {"Si76–N284": 1.89, "Si106–N284": 1.91, "Si107–N284": 1.87, "Si116–N284": 1.92}, "largest_move_of_a_host_atom_angstrom": {"within 5 Å": 0.04, "beyond": 0.02}, "hirshfeld_spins": {"H285": 0.26, "Si116": 0.07, "Si106": 0.07, "C131": 0.06}, "hyperfine_couplings_MHz": [{"atom": "H285", "isotope": "H-1", "isotropic": 991.9, "principal_values": [988.1, 990.2, 997.4]}, {"atom": "C131", "isotope": "C-13", "isotropic": 26.3, "principal_values": [19.1, 19.3, 40.4]}, {"atom": "C121", "isotope": "C-13", "isotropic": 26.0, "principal_values": [19.1, 19.3, 39.7]}, {"atom": "Si109", "isotope": "Si-29", "isotropic": -32.4, "principal_values": [-32.9, -32.7, -31.8]}], "localised_orbitals": [{"eV": 1.23, "spin": "down", "filling": 0.0, "share_on_the_near_atoms": 0.72, "largest_shares": {"H285": 0.35, "C131": 0.06, "C121": 0.05}}], "included_correction_for_periodic_images_eV": 0.07}, {"charge": "0", "net_spin_moment_mu_B": 0, "atoms": [{"atom": "N284", "bonds_angstrom": {"Si107": 1.833, "Si76": 1.836, "Si106": 1.922, "Si116": 1.932}, "bond_angles_degrees": [95.1, 109.9, 111.3, 112.5, 113.2, 113.5], "iao_charge": -0.95}, {"atom": "H285", "bonds_angstrom": {"Si116": 1.657, "Si106": 1.671}, "bond_angles_degrees": [117.3], "iao_charge": -0.28}], "new_bonds_angstrom": {"Si76–N284": 1.84, "Si106–N284": 1.92, "Si106–H285": 1.67, "Si107–N284": 1.83, "Si116–N284": 1.93, "Si116–H285": 1.66}, "largest_move_of_a_host_atom_angstrom": {"within 5 Å": 0.14, "beyond": 0.02}, "localised_orbitals": [{"eV": 0.0, "spin": "both", "filling": 1.0, "share_on_the_near_atoms": 0.65, "largest_shares": {"H285": 0.23, "C96": 0.06, "C131": 0.06, "C105": 0.06}}], "included_correction_for_periodic_images_eV": 0.0, "near_atoms_angstrom": {"N284": [0.21, 0.83, -0.66], "H285": [-0.21, -0.83, 0.66], "Si116": [1.33, -0.52, 0.14], "Si106": [-1.42, 0.18, 0.12], "C121": [-1.52, 0.31, 2.01], "C105": [-1.98, -1.47, -0.59], "C96": [1.06, -2.24, -0.58], "C131": [1.48, -0.47, 2.04], "Si107": [0.65, 2.48, 0.01], "Si76": [0.19, 0.77, -2.49], "Si109": [-0.67, -2.66, 0.09], "Si136": [0.19, 0.77, 2.67], "C102": [3.1, 0.01, -0.54], "C124": [-0.69, -2.69, 2.0], "Si150": [-1.95, -1.43, 2.61], "Si141": [1.02, -2.21, 2.63], "C92": [-0.66, 3.71, -0.57], "C62": [1.89, 1.25, -3.06], "C61": [-1.09, 1.99, -3.07]}}], "hydrogen's_vibrations_in_r²SCAN": {"charge": "0", "harmonic_modes_of_its_H_with_all_other_atoms_held_per_cm": [1302, 1478, 1754], "their_zero_point_energy_eV": {"H": 0.281, "D": 0.199}}, "higher_forms_with_the_passivant": {"charge +2": {"r²SCAN": [{"eV_higher": 0.03, "net_spin_moment_mu_B": 0, "new_bonds_angstrom": {"Si76–N284": 1.91, "Si90–H285": 1.7, "C105–H285": 1.09, "Si106–N284": 1.9, "Si107–N284": 1.91, "Si116–N284": 1.92}, "broken_bonds_angstrom": {"Si90–C105": 2.67}}, {"eV_higher": 0.1, "net_spin_moment_mu_B": 0, "new_bonds_angstrom": {"C31–Si76": 2.17, "Si106–N284": 1.88, "Si107–N284": 1.88, "Si116–N284": 1.88, "N284–H285": 1.02}}, {"eV_higher": 0.64, "net_spin_moment_mu_B": 0, "new_bonds_angstrom": {"Si76–N284": 1.89, "Si106–N284": 1.89, "Si107–N284": 1.88, "Si116–H285": 1.82, "N284–H285": 1.02}}, {"eV_higher": 0.71, "net_spin_moment_mu_B": 0, "new_bonds_angstrom": {"Si76–N284": 1.89, "Si106–H285": 1.81, "Si107–N284": 1.87, "Si116–N284": 1.89, "N284–H285": 1.02}}]}, "charge +1": {"HSE06": [{"eV_higher": 0.16, "net_spin_moment_mu_B": 1, "new_bonds_angstrom": {"Si76–N284": 1.85, "Si106–N284": 1.85, "Si107–N284": 1.84, "Si116–H285": 1.73, "N284–H285": 1.08}}], "r²SCAN": [{"eV_higher": 0.15, "net_spin_moment_mu_B": 1, "new_bonds_angstrom": {"Si76–N284": 1.85, "Si106–N284": 1.86, "Si107–N284": 1.84, "Si116–H285": 1.72, "N284–H285": 1.09}}, {"eV_higher": 0.27, "net_spin_moment_mu_B": 1, "new_bonds_angstrom": {"Si76–N284": 1.85, "Si106–H285": 1.72, "Si107–N284": 1.85, "Si116–N284": 1.86, "N284–H285": 1.08}}, {"eV_higher": 0.73, "net_spin_moment_mu_B": 1, "new_bonds_angstrom": {"Si76–N284": 1.93, "Si81–H285": 1.63, "C96–H285": 1.14, "Si106–N284": 1.9, "Si107–N284": 1.9, "Si116–N284": 1.92}, "broken_bonds_angstrom": {"Si81–C96": 2.77}}]}, "charge 0": {"r²SCAN": [{"eV_higher": 0.18, "net_spin_moment_mu_B": 0, "new_bonds_angstrom": {"Si76–N284": 1.93, "Si76–H285": 1.72, "Si106–N284": 1.85, "Si107–N284": 1.84, "Si116–N284": 1.93, "Si116–H285": 1.71}}, {"eV_higher": 0.5, "net_spin_moment_mu_B": 0, "new_bonds_angstrom": {"Si76–N284": 1.92, "Si81–H285": 1.8, "Si90–H285": 1.82, "Si106–N284": 1.91, "Si107–N284": 1.88, "Si109–H285": 1.79, "Si116–N284": 1.92}}, {"eV_higher": 2.13, "net_spin_moment_mu_B": 0, "new_bonds_angstrom": {"Si76–N284": 1.86, "Si106–N284": 1.87, "Si107–N284": 1.86, "N284–H285": 1.05}}]}}, "run_times": ["r²SCAN relaxation in our DFT code, 20 runs (283 to 284 atoms): 42 to 168 s each on 16 vCPUs (AMD EPYC).", "search of the defect's forms with the learned potential PET-MAD, 7 runs (283 to 284 atoms): 422 to 1,053 s each on 16 vCPUs (AMD EPYC).", "r²SCAN single point with a search for lower states in our DFT code, 4 runs (283 to 284 atoms): 96 to 129 s each on 16 vCPUs (AMD EPYC).", "r²SCAN rough single points on the proposed forms in our DFT code, 14 runs (283 to 284 atoms): 34 to 231 s each on 16 vCPUs (AMD EPYC, AMD EPYC 9755, Intel Xeon, Intel Xeon 6975P-C, Intel Xeon Platinum 8259CL).", "r²SCAN relaxation in our DFT code, 35 runs (283 to 284 atoms): 10 to 26 s each on one H100.", "relaxations with a learned potential, and not DFT, 17 runs (283 to 284 atoms): 6 to 27 s each on one shared H100.", "r²SCAN single point with a search for lower states in our DFT code, 4 runs (283 to 284 atoms): 11 to 18 s each on one H100.", "HSE06 relaxation in our DFT code, 6 runs (283 to 284 atoms): 188 to 584 s each on 16 vCPUs (AMD EPYC).", "HSE06 single point with a search for lower states in our DFT code, 6 runs (283 to 284 atoms): 30 to 41 s each on one H100.", "HSE06 relaxation in our DFT code, 10 runs (283 to 284 atoms): 14 to 25 s each on one H100.", "HISS single point with a search for lower states in our DFT code, 4 runs (283 to 284 atoms): 46 to 59 s each on one H100.", "HISS single point with a search for lower states in our DFT code (283 atoms): 56 s on one H200.", "TASK single point with a search for lower states in our DFT code, 4 runs (283 to 284 atoms): 13 to 17 s each on one H100.", "TASK single point with a search for lower states in our DFT code (283 atoms): 86 s on 16 vCPUs (AMD EPYC).", "r²SCAN displacements of hydrogen in our DFT code (284 atoms): 199 s on 16 vCPUs (Intel Xeon 6975P-C).", "HSE06 relaxation in our DFT code (284 atoms): 21 s on one H200.", "HSE06 single point with a search for lower states in our DFT code, 2 runs (284 atoms): 29 to 39 s each on one H200."]}